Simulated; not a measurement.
{"formula": "HfO2", "space_group": "Pbca", "property": "dielectric response", "method": {"name": "r²SCAN perturbation theory, at 0 K", "program": "dft", "known_error": "In our tests against measurements, in r²SCAN, electronic permittivities under 5, in transition metals' compounds, were typically 10% off (4 crystals), and static ones from 20 to 40 were 16% off (20, mostly measured at room temperature)."}, "notes": ["The indices and the reflectance, at normal incidence, hold well below the gap and above the vibrations, and the polarisability is by Clausius and Mossotti's relation. A single permittivity is a mean over directions, and the single index and the reflectance follow from the mean electronic permittivity. The principal indices are listed lowest first, and the birefringence is their spread.", "Tensors have x along a and y in the plane of a and b, and a Born tensor is that of the atom at its site's listed position, with a row for each direction of the field. An element's sites are numbered in the structure's order.", "The listed frequencies are harmonic, at Γ and transverse, with each degenerate set given once. Stability away from Γ wasn't calculated.", "The values leave out spin–orbit coupling.", "The remaining notes are on the crystal's structure and ground state.", "The measured crystal that matches it was made under high pressure, and may be only metastable at normal pressure.", "A real form can lie above another if it is made at high pressure or temperature. DFT can also misrank two forms, as r²SCAN puts rutile above anatase, and hcp Co above bcc.", "The gap in r²SCAN is typically 20 to 30% too narrow, by our tests."], "values": {"static_permittivity": 20.7, "electronic_permittivity": 4.73, "ionic_permittivity": 15.9, "refractive_index": 2.18, "principal_refractive_indices": [2.148, 2.176, 2.201], "birefringence": 0.053, "reflectance_below_the_gap": 0.137, "electronic_polarisability_Å3_per_formula_unit": 4.39, "static_permittivity_tensor": [[18.8, 0, 0], [0, 23.4, 0], [0, 0, 19.7]], "electronic_permittivity_tensor": [[4.62, 0, 0], [0, 4.84, 0], [0, 0, 4.73]], "born_charges_e": [{"site": "Hf", "mean": 5.22, "tensor": [[4.94, 0.25, -0.06], [0.05, 5.44, 0.36], [-0.13, 0.01, 5.27]]}, {"site": "O1", "mean": -2.58, "tensor": [[-2.51, 0.04, -0.32], [0.08, -2.49, 0.05], [-0.28, 0.01, -2.74]]}, {"site": "O2", "mean": -2.64, "tensor": [[-2.43, -0.58, 0.32], [-0.64, -2.94, -0.78], [0.31, -0.95, -2.54]]}], "infrared_active_frequencies_cm-1": [83, 127, 183, 188, 201, 220, 240, 256, 274, 331, 332, 345, 366, 369, 388, 398, 409, 475, 530, 564, 611, 647, 693, 729], "permittivity_that_each_adds": [0.27, 0.0, 0.57, 0.02, 0.35, 0.69, 0.17, 3.89, 2.83, 0.13, 0.01, 2.65, 1.53, 1.66, 0.08, 0.28, 0.27, 0.15, 0.16, 0.07, 0.05, 0.0, 0.01, 0.08], "other_optical_frequencies_cm-1": [91, 111, 112, 127, 133, 136, 136, 141, 149, 158, 172, 193, 202, 216, 247, 258, 259, 310, 311, 314, 314, 320, 325, 363, 364, 420, 420, 433, 452, 461, 496, 504, 514, 566, 567, 576, 580, 581, 617, 617, 656, 692, 702, 732, 784], "highest_polar_longitudinal_frequency_cm-1": 783}, "measured": ["Measured on HfO2 (phase not stated): electronic permittivity 4 (from refractive index squared).", "Measured on HfO2 (phase not stated): electronic permittivity 4 (refractive index squared).", "Measured on HfO2 (P21/c): highest zone-centre phonon 773 cm⁻¹ (Raman scattering).", "Measured on HfO2 (phase not stated): refractive index 2.122 (at 589 nm).", "Measured on HfO2 (phase not stated): refractive index 1.95 (infrared).", "Measured on HfO2 (phase not stated): static permittivity 25 (gate dielectric).", "Measured on HfO2 (phase not stated): static permittivity 25 (298 K)."], "structure": {"cell": {"a": 5.063, "b": 10.012, "c": 5.23}, "sites": [["Hf", "8c", 0.2453, 0.1155, 0.0351], ["O", "8c", 0.0023, 0.0229, 0.7385], ["O", "8c", 0.1275, 0.7102, 0.3742]], "relaxed_in": "r²SCAN", "starting_structure": "a measured one from the Crystallography Open Database"}, "ground_state": {"method": "r²SCAN", "program": "dft", "energy_above_hull_meV_per_atom": 15, "magnetic_order": "none"}, "notes_on_the_results": {"notes": ["Of the 15.9 that the ions add to the mean permittivity, 3.89 comes from the vibration at 256 cm⁻¹ (kinetic energy 87% O and 13% Hf), 2.83 from that at 274 cm⁻¹ (90% O and 10% Hf) and 2.65 from that at 345 cm⁻¹ (91% O). The lowest vibration that adds 0.1 or more is at 83 cm⁻¹ (89% Hf and 11% O), and adds 0.27. The polar vibrations' mean frequency, weighted by what each adds and taken over inverse squares, is 262 cm⁻¹.", "The lowest optical vibration's kinetic energy is 89% Hf and 11% O, and the highest one's 95% O.", "The structure's symmetry forbids piezoelectricity.", "The remaining notes are on the crystal's structure and ground state.", "The crystal lies 15 meV per atom above another structure of this formula, a measured one (COD 1528988) in space group P2_1/c."]}, "run_times": {"this_property": ["r²SCAN DFPT Γ-point phonons, permittivity and Born charges with their ground state (24 atoms, 48 k-points): 13 min on 16 vCPUs (AMD EPYC)."]}}